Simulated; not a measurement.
{"formula": "LaGaO3", "space_group": "R-3c", "property": "lattice thermal conductivity", "of": {"temperature_K": 300}, "method": {"name": "the phonons' Boltzmann equation with three-phonon, four-phonon and isotope scattering, and wave-like tunnelling between branches, on forces from r²SCAN", "program": "The DFT code, phono3py 4.13 and FourPhonon 1.3, with our own scripts for the force constants", "known_error": "In our test of r²SCAN near 300 K on 44 crystals that are bonded in three dimensions, it lay typically 13% above single crystals' measured values and 50% above polycrystals', and one in ten was off by a factor of 2."}, "notes": ["The crystal is taken as perfectly ordered, and any mixing of its elements on one kind of site, as in a solid solution, would usually lower the conductivity, and greatly if their masses differ widely.", "The conductivity is a mean over directions, for the perfect lattice as it is at 0 K, whether or not that survives to this temperature.", "The force constants were fitted to the forces in 96 randomly displaced supercells, with Born charges found by perturbation theory with r²SCAN.", "The strongest bonds set the cubic forces' share, which says little of a loosely held atom.", "The carriers' medians are weighted by the heat that each mode carries, and that of the free path needn't be the product of the other two. These medians follow whichever modes still carry the heat, so more scattering can raise them.", "Branches are counted from the lowest at each wavevector.", "The phonons' mesh has 1,215 wavevectors, and a listed mode's share of the heat is that of all its equivalent wavevectors together. The modes nearest Γ also stand for the longer waves that the mesh misses, so their shares, and those of the lowest frequencies, depend on the mesh. The four-phonon rates are sampled at random, so the lifetime and share of a mode that is scattered mostly that way can be far off.", "Tunnelling between branches is in the conductivity, and is left out of the shares of the heat and of the medians. Tunnelling isn't calculated again for any figure in grains, with one isotope or without four-phonon scattering.", "The grains' walls are taken to scatter every phonon.", "Wavevectors q are in the reciprocal axes of the conventional cell.", "The remaining notes are on the crystal's structure and ground state.", "The gap in r²SCAN is typically 20 to 30% too narrow, by our tests."], "values": {"conductivity_W_per_m_K": 3.4, "conductivity_by_axis_W_per_m_K": {"a": 3.1, "b": 3.1, "c": 4.0}, "isotopically_pure_conductivity_W_per_m_K": 3.4, "conductivity_in_100_nm_grains_W_per_m_K": 3.1, "lattice_thermal_diffusivity_mm2_per_s": 1.2, "isochoric_heat_capacity_MJ_per_m3_K": 2.84, "heat_carriers": {"median_free_path_nm": 2.6, "median_speed_km_per_s": 2.7, "median_lifetime_ps": 1.3, "percent_of_heat_capacity_that_carries_half_the_heat": 6.0}, "frequency_below_which_heat_is_carried_cm-1": {"50%": 110, "90%": 453}, "percent_of_heat_by_frequency_cm-1": {"0 to 100": 46, "100 to 200": 16, "200 to 300": 17, "300 to 400": 9, "400 to 500": 6, "500 to 600": 6, "over 600": 1}, "percent_of_heat_by_branch": {"1": 15, "2": 21, "3": 4, "4": 8, "5": 3, "6": 3, "7 to 30": 46}, "modes_that_carry_the_most_heat": [{"branch": 1, "at": "q = (0, 1/9, 1/5)", "equivalent_wavevectors": 6, "frequency_cm-1": 34, "speed_km_per_s": 3.6, "lifetime_ps": 13, "percent_of_heat": 1.7}, {"branch": 4, "at": "q = (1/9, 0, 1/5)", "equivalent_wavevectors": 6, "frequency_cm-1": 61, "speed_km_per_s": 6.2, "lifetime_ps": 4.4, "percent_of_heat": 1.7}, {"branch": 2, "at": "q = (1/9, 0, 0)", "equivalent_wavevectors": 6, "frequency_cm-1": 26, "speed_km_per_s": 3.5, "lifetime_ps": 9.5, "percent_of_heat": 1.5}, {"branch": 2, "at": "q = (0, 1/9, 1/5)", "equivalent_wavevectors": 6, "frequency_cm-1": 35, "speed_km_per_s": 3.4, "lifetime_ps": 11, "percent_of_heat": 1.2}, {"branch": 2, "at": "q = (1/9, 0, 1/5)", "equivalent_wavevectors": 6, "frequency_cm-1": 32, "speed_km_per_s": 3.5, "lifetime_ps": 9.7, "percent_of_heat": 1.2}, {"branch": 2, "at": "q = (0, 1/9, 2/5)", "equivalent_wavevectors": 6, "frequency_cm-1": 47, "speed_km_per_s": 3.4, "lifetime_ps": 13, "percent_of_heat": 1.2}, {"branch": 1, "at": "q = (1/9, 0, 0)", "equivalent_wavevectors": 6, "frequency_cm-1": 26, "speed_km_per_s": 3.5, "lifetime_ps": 7.2, "percent_of_heat": 1.1}, {"branch": 2, "at": "q = (1/9, 0, 2/5)", "equivalent_wavevectors": 6, "frequency_cm-1": 47, "speed_km_per_s": 3.4, "lifetime_ps": 12, "percent_of_heat": 1.0}], "heat_capacity_weighted_anharmonic_linewidth_percent_of_frequency": 3.8, "cubic_forces_at_classical_thermal_displacements_percent_of_harmonic": 15, "four_phonon_percent_of_heat_carrying_phonons_scattering": 18, "tunnelling_percent_of_conductivity": 16}, "structure": {"cell": {"a": 5.531, "c": 13.351}, "sites": [["La", "6a", 0, 0, 0.25], ["Ga", "6b", 0, 0, 0], ["O", "18e", 0.4389, 0, 0.25]], "relaxed_in": "r²SCAN", "starting_structure": "a calculated one from the Materials Project"}, "ground_state": {"method": "r²SCAN", "program": "dft", "energy_above_hull_meV_per_atom": 0, "magnetic_order": "none"}, "notes_on_the_results": {"notes": ["The conductivity would be 28% higher without four-phonon scattering, and 1% lower in the relaxation-time approximation.", "Our own correction for the longest sound waves, which phono3py's mesh samples poorly, gives 5% of the conductivity.", "A separate calculation of its harmonic spectrum, by frozen waves, found no imaginary mode at its own wavevectors."]}, "run_times": {"this_property": ["Drawing of randomly displaced supercells: 1 s on 4 vCPUs (AMD EPYC).", "r²SCAN single point, 98 runs: from 9 s (30 atoms, 12 k-points) to 71 s (50 atoms, 9 k-points) on 4 vCPUs, summing to 41 min.", "r²SCAN single point, 2 runs (50 atoms, 16 k-points): 23 to 26 s each on 16 vCPUs (AMD EPYC).", "r²SCAN DFPT permittivity and Born charges with their ground state (10 atoms, 80 k-points, 96-point k-mesh for the field's response in a reduced basis): 82 s on 4 vCPUs (AMD EPYC).", "phono3py and FourPhonon, phonon Boltzmann transport with three-phonon scattering and randomly sampled four-phonon processes, after a fit of force constants to given forces (10 atoms, 1,215 three-phonon q-points): 2.5 min on 16 vCPUs (Intel Xeon).", "Together these used 3.7 vCPU-hours."]}}